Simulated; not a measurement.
{"formula": "Y4Mg3Rh2", "space_group": "P2/m", "property": "orbital make-up of the electronic states", "method": {"name": "r²SCAN, with Löwdin's projections of the states", "program": "our DFT code", "known_error": "In our tests on 61 crystals, our DFT code and VASP agreed within 0.05 eV on a centre and 1 point on a share nine times in ten, but another choice of orbitals often changes a share by 10 to 60% of itself, and typically moves a centre by 0.1 eV, or by 0.3 for an early metal's d and 0.7 for a metal's p."}, "notes": ["Our DFT code projects the states on free atoms' orbitals, made orthogonal by Löwdin's method, and our own script averages over energy, so counts and shares are approximate.", "A shell's centre is the mean energy of the middle 80% of its filled states, over all its element's atoms, and its marks are the means around their 10% and 90% points. Its count includes its share of the bonds, so a formally empty shell has one too.", "Energies are from the Fermi level, and states are counted down to −12 eV, or −17 for Y 4d. A shell may have gaps between its marks, so its centre is a mean and needn't be a level. Weight in a distant band can pull a mark far out, and the centre too.", "Densities of states are of both spins, and are converged to about 5%, except beside narrow peaks and in dips. Those at the Fermi level are averaged over about 0.1 eV, so beside a steep edge they take in its tail.", "The rest of the states lies in shells that aren't named, such as most elements' outer s, or in no orbital, as between the atoms. Most metals' empty p shells aren't projected on, so their neighbours' counts and shares take in part of that weight.", "The d shell of Y is wide enough to take in part of the neighbours' states, so its weight in the filled states and at the Fermi level can be too high."], "values": {"filled_shells": {"Y 4d": {"electrons_per_atom": 2.2, "centre_eV": -1.69, "lower_mark_eV": -3.4, "upper_mark_eV": -0.2}, "Rh 4d": {"electrons_per_atom": 8.5, "centre_eV": -2.51, "lower_mark_eV": -3.4, "upper_mark_eV": -1.3}}, "states_at_the_fermi_level_per_eV_per_atom": 0.75, "mean_states_per_eV_per_atom_in_ranges_from_the_fermi_level": {"−1.5 to 0 eV": 0.67, "−0.3 to 0 eV": 0.82, "0 to 0.3 eV": 0.68, "0 to 1.5 eV": 0.67}, "shares_at_the_fermi_level_percent": {"Y 4d": 62, "Rh 4d": 8, "the rest": 30}, "states_at_the_fermi_level_per_eV_per_atom_of_its_element": {"Y 4d": 1.04, "Rh 4d": 0.27}}, "structure": {"cell": {"a": 7.589, "b": 3.721, "c": 8.293, "beta": 107.03}, "sites": [["Y", "2m", 0.0798, 0, 0.7185], ["Y", "2m", 0.3964, 0, 0.1703], ["Mg", "1b", 0, 0.5, 0], ["Mg", "2n", 0.3001, 0.5, 0.51], ["Rh", "2n", 0.3274, 0.5, 0.8773]], "relaxed_in": "r²SCAN", "starting_structure": "a calculated one, made by putting other elements into a structure from the Materials Project or the Crystallography Open Database and relaxing it with the learned potential PET-OMat"}, "ground_state": {"method": "r²SCAN", "program": "our DFT code", "energy_above_hull_meV_per_atom": 21, "magnetic_order": "none"}, "notes_on_the_results": {"notes": ["Within 1.5 eV of the Fermi level the density of states, per eV and atom and averaged over about 0.1 eV, is highest (0.88) at +0.65 eV. Within 1.5 eV of the Fermi level it is lowest (0.49) at −0.85 eV."]}, "run_times": {"this_property": ["Our DFT code, r²SCAN single point with density of states (9 atoms, 250 k-points, 1,458-point k-mesh for the density of states): 35 s on 16 vCPUs (AMD EPYC)."]}}